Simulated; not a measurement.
{"reaction": "ZrF3(OH) → ZrF3 + OH", "what": "Loss of OH from trifluoro(hydroxo)zirconium as a radical, in the gas", "ligands": {"OH": "hydroxo"}, "about": "Each species is calculated as one uncharged molecule in vacuum, in its lowest form found, whatever its form in a real solid, liquid or vapour. Molecules are chosen to fill series, and some have never been made.", "series": ["Loss of OH from MF3(OH) as a radical, in the gas", "Loss of X from ZrF3X as a radical, in the gas", "Loss of OH from Zr(OH)Z3 as a radical, in the gas", "Loss of OH from Zr(OH)ₙF₄₋ₙ as a radical, in the gas"], "method": {"program": "The DFT code, in Gaussian basis sets, with all electrons and scalar relativity (X2C).", "structures": "Shapes, conformers and spins were searched with the learned potential OrbMol-v2. The lowest few of each spin were then relaxed in PBE0-D3(BJ), which also gave the harmonic vibrations. That used x2c-TZVPPall on C and H, and the energies' basis on other atoms.", "energies": "Single points on those structures, each with a search for lower electronic states, in x2c-TZVPPall (quadruple zeta from K on) with added diffuse functions, and with no counterpoise correction. Open shells are unrestricted, and so is a singlet where that lowers it. Each species has the spin that is lowest in ωB97M-V, which is the main method. ωB97M(2) is a double hybrid. Its second-order term can fail badly for a partly filled d shell, above all in the first row.", "CCSD(T)": "On restricted Hartree–Fock orbitals, in x2c-TZVPPall, plus MP2's change on going to x2c-QZVPPall with added diffuse functions. Hf to Hg instead have cc-pwCVTZ-PP and cc-pwCVQZ-PP, with core potentials. The valence is correlated, with any shells just under it, and the rest is frozen. It isn't extrapolated to a complete basis.", "thermal_terms": "An ideal gas at 1 bar, of rigid rotors with PBE0-D3(BJ)'s unscaled harmonic vibrations. The entropy of modes under about 100 cm⁻¹ is damped by Grimme's formula. Only one conformer counts, so entropies and free energies of floppy molecules are rough. All the methods share these terms, and the spin–orbit shift.", "charges_and_bond_orders": "Intrinsic charges and spin populations come from the DFT code's own form of intrinsic atomic orbitals, and bond orders are Wiberg–Mayer indices in similar orbitals.", "spin_orbit_coupling": "Its shift is that of self-consistent two-component PBE0, in a triple-zeta basis with spin–orbit core potentials on heavy atoms. A light degenerate radical has its first-order lowering instead, and a free F, Cl or Br atom has its hydride's shift plus that lowering (an atom's from the DFT code's built-in PBE atom)."}, "check_against_measurements": "This reaction counts as unchecked, as the check had too few cases like it. On 30 measured transition metals' bond enthalpies (nearly all to F, Cl or methyl, and none of them to Zr or Hf), ωB97M-V is off by a mean of 18 kJ/mol (4.8%), and passes the marks that were set beforehand.", "check_of_the_search": "Of 139 random reactions that were searched again, with 2.5 times the effort and other random starts, 0 of 263 species and 2 of 32 saddles came out over 4 kJ/mol lower. The largest fall in a barrier was 41 kJ/mol (13%). The reaction enthalpies moved by a mean of 0.1 kJ/mol (0.04%). That leaves out 1 whose repeat hadn't ended.", "products_less_reactants": {"enthalpy_at_298_K_kJ_per_mol": {"ωB97M-V": 538.8, "PBE0-D3(BJ)": 524.6, "r²SCAN-D4": 526.7, "ωB97M(2)": 538.8, "CCSD(T)": 540.1}, "agreement": "The 5 values agree on its sign. They span 16 kJ/mol, or 3% of ωB97M-V's.", "its_parts_kJ_per_mol": {"ωB97M-V electronic energy": 547.4, "spin–orbit shift": -0.9, "PBE0-D3(BJ) zero-point energy": -11.2, "heating to 298 K": 3.5}, "PBE0-D3(BJ)_entropy_at_298_K_J_per_mol_K": 144, "ωB97M-V_Gibbs_energy_at_1_bar_kJ_per_mol": {"298 K": 496, "500 K": 468, "700 K": 440}, "D3(BJ)_dispersion's_part_of_PBE0's_value_kJ_per_mol": 3.2}, "the_broken_bond_in_PBE0-D3(BJ)": {"ligand": "OH", "distances_Å": {"Zr–O": 1.897}, "bond_order": 1.06, "relaxed_force_constant_N_per_m": 443, "ligand's_intrinsic_charge_e": -0.37, "ligand's_Bader_charge_e": -0.64, "electronic_energy_to_part_the_unrelaxed_fragments_kJ_per_mol": 555, "their_relaxation_afterwards_kJ_per_mol": {"the rest": -21, "the ligand": -1}}, "ceilings_on_the_rate": {"method": "A rough ceiling, as no path was searched: the equilibrium constant, times the rate at which the two products would rejoin if every collision of hard spheres 5 Å across did so, and at most kT/h. A barrier to rejoining, a change of spin or the need to line up makes the real rate lower, perhaps by powers of ten. It's the forward rate alone, in the high-pressure limit, so a small molecule at a reactor's pressure can be far slower, and a surface far faster. The rates aren't checked against measurements, and an error of 10 kJ/mol changes one 8-fold at 300 °C. The methods share their entropies, whose error can be tenfold too, and isn't in the spread.", "200 °C": {"log10_of_the_rate_per_s": {"ωB97M-V": -42.0, "PBE0-D3(BJ)": -40.5, "r²SCAN-D4": -40.7, "ωB97M(2)": -42.0, "CCSD(T)": -42.2}, "spread_across_methods_in_powers_of_ten": 1.7, "in_ωB97M-V": {"set_by": "the products' parting", "ΔH_kJ_per_mol": 538, "log10_of_the_prefactor_of_exp(−ΔH/RT)_per_s": 17.3}}, "300 °C": {"log10_of_the_rate_per_s": {"ωB97M-V": -31.7, "PBE0-D3(BJ)": -30.5, "r²SCAN-D4": -30.7, "ωB97M(2)": -31.7, "CCSD(T)": -31.9}, "spread_across_methods_in_powers_of_ten": 1.4, "in_ωB97M-V": {"set_by": "the products' parting", "ΔH_kJ_per_mol": 537, "log10_of_the_prefactor_of_exp(−ΔH/RT)_per_s": 17.2}}, "400 °C": {"log10_of_the_rate_per_s": {"ωB97M-V": -24.5, "PBE0-D3(BJ)": -23.4, "r²SCAN-D4": -23.6, "ωB97M(2)": -24.5, "CCSD(T)": -24.6}, "spread_across_methods_in_powers_of_ten": 1.2, "in_ωB97M-V": {"set_by": "the products' parting", "ΔH_kJ_per_mol": 536, "log10_of_the_prefactor_of_exp(−ΔH/RT)_per_s": 17.0}}}, "species": [{"species": "ZrF3(OH)", "name": "trifluoro(hydroxo)zirconium", "formula": "HF3OZr", "spin": "singlet", "starts_relaxed": {"by the learned potential": 24, "by DFT, until clearly higher": 3}, "in_PBE0-D3(BJ)": {"bonds_to_the_centre": [{"ligand": "F", "count": 3, "distances_Å": {"Zr–F": 1.901}, "bond_order": 0.82, "relaxed_force_constant_N_per_m": 392, "ligand's_intrinsic_charge_e": -0.51}, {"ligand": "OH", "count": 1, "distances_Å": {"Zr–O": 1.897}, "bond_order": 1.06, "relaxed_force_constant_N_per_m": 443, "ligand's_intrinsic_charge_e": -0.37}], "angles_degrees": {"F–Zr–F": [109], "F–Zr–O": [110]}, "centre's_charge_e": {"intrinsic": 1.9, "Bader": 2.76}, "dipole_moment_D": 2.59, "highest_filled_level_eV": -10.29, "orbital_gap_eV": 9.57, "zero_point_energy_kJ_per_mol": 47.8, "entropy_at_298_K_J_per_mol_K": 351, "strongest_harmonic_infrared_bands_[cm⁻¹,km/mol]": [[177, 29], [203, 336], [665, 492], [743, 184], [4011, 284]], "atoms_Å": "Zr 0.000 0.000 0.000; F 0.246 -1.181 -1.469; F 0.092 1.796 -0.615; F -1.711 -0.307 0.768; O 1.349 -0.303 1.299; H 2.022 -0.456 1.954"}}, {"species": "ZrF3", "name": "zirconium trifluoride", "formula": "F3Zr", "spin": "doublet", "⟨S²⟩_in_ωB97M-V": 0.751, "starts_relaxed": {"by the learned potential": 16, "by DFT, until clearly higher": 5}, "in_PBE0-D3(BJ)": {"bonds_to_the_centre": [{"ligand": "F", "count": 3, "distances_Å": {"Zr–F": 1.9}, "bond_order": 0.84, "relaxed_force_constant_N_per_m": 390, "ligand's_intrinsic_charge_e": -0.51}], "angles_degrees": {"F–Zr–F": [120]}, "centre's_charge_e": {"intrinsic": 1.52, "Bader": 2.17}, "centre's_intrinsic_spin_population": 1.02, "dipole_moment_D": 0.0, "highest_filled_level_eV": -5.88, "orbital_gap_eV": 3.57, "zero_point_energy_kJ_per_mol": 14.1, "entropy_at_298_K_J_per_mol_K": 312, "strongest_harmonic_infrared_bands_[cm⁻¹,km/mol]": [[160, 21], [671, 419]], "atoms_Å": "Zr 0.000 0.000 0.000; F 0.396 1.121 -1.483; F 1.314 -0.306 1.338; F -1.711 -0.814 0.145"}}, {"species": "OH", "name": "hydroxyl radical", "formula": "HO", "smiles": "[OH]", "spin": "doublet", "⟨S²⟩_in_ωB97M-V": 0.753}], "run_times": ["search over shapes, conformers and spins, with the learned potential OrbMol-v2, 3 runs (2 to 6 atoms): 10 to 19 s each on 4 vCPUs (AMD EPYC, Intel Xeon).", "PBE0-D3(BJ) relaxations and vibrations, in the DFT code, 3 runs (2 to 6 atoms): 5 to 458 s each on 4 vCPUs (AMD EPYC).", "single points in four functionals, with PBE0's charges and bond orders, in the DFT code, 3 runs (2 to 6 atoms): 8 to 86 s each on 4 vCPUs (AMD EPYC).", "PBE0 single points without and with spin–orbit coupling, in the DFT code, 3 runs (2 to 6 atoms): 4 to 32 s each on 4 vCPUs (AMD EPYC).", "CCSD(T) in a triple-zeta basis, and MP2 in a quadruple-zeta one, in the DFT code, 2 runs (4 to 6 atoms): 41 to 85 s each on 8 vCPUs (AMD EPYC).", "CCSD(T) in a triple-zeta basis, and MP2 in a quadruple-zeta one, in the DFT code (2 atoms): 3 s on 4 vCPUs (AMD EPYC).", "PBE0-D3(BJ) single points of the two unrelaxed fragments, in the DFT code (4 atoms): 10 s on 4 vCPUs (AMD EPYC)."]}